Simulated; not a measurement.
{"formula": "Nb3AsTe3", "space_group": "P6_3/m", "property": "surface energy and work function", "of": {"face": "(1 0 -1 0)", "termination": "Te, with Nb at 1.61 Å beneath it as cut"}, "method": {"name": "r²SCAN on a slab", "program": "dft", "known_error": "In our r²SCAN tests, work functions were 0.2 eV too low on average and up to 0.7 (37 faces of 16 crystals), and five elements' mean surface energies within 21% of measurement; compounds' are untested."}, "notes": ["The surface stress is rough: in our test on one face of a metal, it went from 0.8 to 1.9 N/m with the mesh and the thickness.", "The cut isn't flat, but goes round some atoms.", "The cut breaks 10.6 Nb–Te (2.75 to 2.97 Å) and 5.3 Nb–Nb (3.15 Å) bonds per nm², for the two new faces together.", "The slab is bare and stoichiometric. A learned potential (PET-OMat) chose its cut and starting positions, from which r²SCAN relaxed it. A reconstruction may have been missed, and no other thickness was tried.", "The values leave out spin–orbit coupling."], "caution": "Some of these results are doubtful; see the notes after them.", "structure": {"cell": {"a": 10.495, "c": 3.581}, "sites": [["Nb", "6h", 0.5043, 0.1256, 0.25], ["As", "2c", "1/3", "2/3", 0.25], ["Te", "6h", 0.3305, 0.2788, 0.25]], "relaxed_in": "r²SCAN", "starting_structure": "a calculated one from the Materials Project", "slab": {"atoms": 28, "thickness_A": 18.2, "surface_cell": {"a": 3.58, "b": 10.49, "gamma": 90.0}}}, "values": {"surface_energy_J_per_m2": 0.73, "work_function_eV": 4.92, "tensile_surface_stress_averaged_over_directions_N_per_m": 0.2, "outer_atoms_move_out_from_slab_middle_A": {"Te": 0.16}}, "ground_state": {"method": "r²SCAN", "program": "dft", "energy_above_hull_meV_per_atom": 0, "magnetic_order": "none"}, "notes_on_the_results": {"notes": ["Relaxing moves Te atoms by up to 1.6 Å, so the values are of a face that has rearranged, and may no longer end as it was cut."]}, "run_times": {"this_property": ["The learned potential PET-OMat, first guess at the structure, which DFT may not use (14 atoms): 9 s on 4 vCPUs (AMD EPYC).", "The learned potential PET-OMat, screening and relaxations of candidate slabs, 3 runs (at most 112 atoms): from 32 s (1 face) to 11 min (11 faces) on 16 vCPUs (AMD EPYC), summing to 13 min.", "r²SCAN relaxation in a fixed cell, 4 runs (cell with vacuum): from 44 s (42 atoms, 16 k-points, 8 steps) to 66 s (28 atoms, 22 k-points, 6 steps) on 16 vCPUs (AMD EPYC), summing to 3.5 min.", "r²SCAN single point, 6 runs: from 18 s (14 atoms, 684 k-points) to 54 s (28 atoms, 48 k-points, cell with vacuum) on 16 vCPUs (AMD EPYC), summing to 3.5 min.", "r²SCAN single point (14 atoms, 768 k-points): 24 s on 16 vCPUs (AMD EPYC).", "r²SCAN single point with band energies (42 atoms, 36 k-points, bands at 6 k-points, cell with vacuum): 39 s on 16 vCPUs (AMD EPYC).", "Together these used 5.5 vCPU-hours.", "These runs were for 4 cuts of its faces together."]}}